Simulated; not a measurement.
{"formula": "Mg2CdS3", "space_group": "Fdd2", "property": "point defect", "of": {"defect": "Cd on S's site", "site": ["S", "16b", 0.0003, 0.2464, 0.3703]}, "method": {"name": "DD-RSH-CAM supercell at one k-point, with the atoms held where r²SCAN left them after a search in PBEsol, and corrected for its size", "program": "VASP 6.6.1, with our DFT code for the band gap and the permittivities, and pydefect 0.10.1 for the correction"}, "notes": ["Only the nearest neighbours are listed, so longer bonds may be left out.", "The remaining notes are on the crystal's structure and ground state.", "The gap in r²SCAN is typically 20 to 30% too narrow, by our tests."], "values": {"host_band_gap_eV": 4.47, "stable_charges": [2, 1, 0, -1], "further_charges_may_be_stable": true, "transition_levels": [{"charges": "+2/+1", "above_valence_band_eV": 3.02, "below_conduction_band_eV": 1.45}, {"charges": "+1/0", "above_valence_band_eV": 3.37, "below_conduction_band_eV": 1.1}, {"charges": "0/-1", "above_valence_band_eV": 4.28, "below_conduction_band_eV": 0.19}]}, "structure": {"cell": {"a": 8.102, "b": 24.308, "c": 11.464}, "sites": [["Mg", "8a", 0, 0, 0], ["Mg", "8a", 0, 0, 0.4994], ["Mg", "16b", 0.0008, 0.166, 0.4989], ["Cd", "16b", 0.0007, 0.3319, 0.4992], ["S", "16b", 0.0003, 0.2464, 0.3703], ["S", "16b", 0.0077, 0.0814, 0.8751], ["S", "16b", 0.0073, 0.4171, 0.8775]], "relaxed_in": "r²SCAN", "starting_structure": "a calculated one from the Alexandria database"}, "ground_state": {"method": "r²SCAN", "program": "our DFT code", "energy_above_hull_meV_per_atom": 21, "magnetic_order": "none"}, "notes_on_the_results": {"notes": ["Charges from +2 to −4 were calculated, in a supercell of 72 atoms whose images lie 11.5 Å apart. There, at one mean-value k-point, away from Γ, VASP relaxed 26 defect structures with PBEsol, and then, with r²SCAN, the best at each charge that the defect held. A relaxation stops, often at its first step in the second functional, once it is predicted to gain under 4 meV more in the first or 8 meV in the second, and that gain is counted. One that runs out of steps may have up to 50 meV left. The size correction (after Kumagai and Oba) uses a static permittivity of 7.0 to 7.1 by axis. Of three sites it is on the one that is lowest at a charge of −4, by 0.27 and 0.30 eV in PBEsol. Its other charges were started only there, and on another site its levels may differ.", "VASP then ran DD-RSH-CAM on six of the defect's structures and on the perfect cell, with the atoms held. Those are the states that were stable in r²SCAN or might become so, and the hybrid hasn't tested any other charge. The valence-band top is the perfect cell's highest level, moved by r²SCAN's step from its k-point to the true top, and the gap of 4.5 eV is DD-RSH-CAM's by our DFT code. DD-RSH-CAM's share of exact exchange falls from 100% at short range to 24% at long range, which is the inverse of the crystal's electronic permittivity, and is half way between at 0.4 Å.", "As the Fermi level rises through the gap, the defect's charge seems to go from +2 to +1, then 0, then −1. (+2/+1) lies 3.02 eV above the valence-band top and 1.45 eV below the conduction-band bottom. (+1/0) lies 3.37 eV above the valence-band top and 1.10 eV below the conduction-band bottom. (0/−1) lies 4.28 eV above the valence-band top and 0.19 eV below the conduction-band bottom.", "Counting from the valence-band top, the study from r²SCAN's energies, in HSE06's gap of 3.6 eV, has (+2/+1) at 2.30 eV; (+1/0) at 2.63 eV. That puts (+2/+1) 1.27 eV and (+1/0) 0.94 eV below HSE06's conduction-band bottom.", "At a charge of −1, with one unpaired electron and 38% of the atoms' spin on one Cd, it has 2 Cd at 2.70 to 2.84 Å and 3 Mg at 2.71 to 2.87 Å, where S had 3 Mg at 2.45 Å and 1 Cd at 2.55 Å, and lies 0.7 Å off the site, and one Cd atom has moved 1.3 Å towards the defect's site. At a charge of 0, it has 1 Cd at 2.69 Å, 3 Mg at 2.75 to 3.03 Å and 1 S at 3.22 Å, where S had 3 Mg at 2.45 Å and 1 Cd at 2.55 Å, and lies 0.6 Å off the site, and one Cd atom has moved 1.0 Å off its site. At a charge of +1, with one unpaired electron and 55% of the atoms' spin on two Cd, it has 1 Cd at 2.77 Å and 3 Mg at 2.85 to 3.09 Å, where S had 3 Mg at 2.45 Å and 1 Cd at 2.55 Å, and lies 0.5 Å off the site, and 2 Mg atoms have moved 0.6 to 0.7 Å away from the defect's site. At a charge of +2, it has 1 Cd at 3.03 Å and 3 Mg at 3.12 to 3.19 Å, where S had 3 Mg at 2.45 Å and 1 Cd at 2.55 Å, and 3 Mg atoms have moved 0.6 to 0.7 Å away from the defect's site.", "The study in r²SCAN has these doubts, which the hybrid hasn't tested. A separate search, for the crystal's doping limits, found this defect lower, with a formation energy at the valence-band top of −1.62 eV at a charge of +4, −1.56 eV at +3, −1.24 eV at +2, 0.99 eV at +1 and 7.09 eV at −1, though perhaps on another site. So a stable charge or a level may be missing or wrong here."], "on_the_method": {"known_error": "This sort of defect wasn't checked systematically, but donors' levels deeper than 0.1 eV were 0.4 eV from measured ones on average, and anion vacancies' 0.2 eV."}}, "run_times": {"this_property": ["Our DFT code, r²SCAN DFPT permittivity and Born charges with their ground state (24 atoms, 25 k-points, further k-points of its own for the field's response): 74 s on 16 vCPUs (AMD EPYC).", "Our DFT code, RPA@r²SCAN dielectric matrix at one q-point with its ground state (24 atoms, 2 k-points, 2,355 empty bands, 100 eV screening cutoff): 2.1 min on 16 vCPUs (AMD EPYC).", "Our DFT code, DD-RSH-CAM single point (24 atoms, 15 k-points): 2.0 min on 16 vCPUs (AMD EPYC).", "Our DFT code, r²SCAN single point (24 atoms, 25 k-points): 18 s on 4 vCPUs (Intel Xeon 6975P-C).", "Our DFT code, HSE06 single point (24 atoms, 15 k-points): 1.9 min on 16 vCPUs (Intel Xeon).", "Our DFT code, r²SCAN single point with band energies (24 atoms, 32 k-points, bands at 4 k-points): 29 s on 4 vCPUs (Intel Xeon 6975P-C).", "Our DFT code, r²SCAN DFPT Γ-point phonons, permittivity and Born charges with their ground state (24 atoms, 25 k-points, further k-points of its own for the field's response): 98 s on 16 vCPUs (AMD EPYC).", "pydefect, finite-size charge corrections, 33 runs: 2 to 4 s each on 4 vCPUs, summing to 82 s.", "Its runs, timed or not, include those on the perfect crystal, and the semilocal search for the defect's structures."]}}